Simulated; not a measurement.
{"formula": "PbAcO2Br", "space_group": "I4mm", "property": "electric field gradients and quadrupole couplings", "method": {"name": "r²SCAN+rVV10", "program": "dft", "known_error": "In our tests on 74 crystals, 83 quadrupole couplings of various elements lay typically 10% from the measured ones, and within 25% four times in five, though small ones can be far off."}, "notes": ["The gradients are for atoms at rest. Vzz is the tensor's principal value of largest size. A coupling is the size of eQVzz/h, for the isotope's tabulated quadrupole moment Q (Stone, IAEA, INDC(NDS)-0833, 2021).", "Spin–orbit coupling is left out, which can move the gradients at and beside Pb. In our tests it moved some heavy elements' by next to nothing, and Bi's in Bi₂Se₃ by over half.", "We haven't compared a gradient at Pb and Ac with measurement, so the known error doesn't cover it.", "The remaining notes are on the crystal's structure and ground state.", "The gap in r²SCAN+rVV10 is typically 20 to 30% too narrow, by our tests.", "With spin–orbit coupling a gap in r²SCAN+rVV10 is usually too narrow, so it needn't be nearer the real one than the gap without."], "caution": "Some of these results are doubtful; see the notes after them.", "values": {"sites": {"Pb": {"Vzz_1e21_V_per_m2": -10.8, "asymmetry": 0.0}, "Ac": {"Vzz_1e21_V_per_m2": 26.2, "asymmetry": 0.0}, "O": {"Vzz_1e21_V_per_m2": 4.34, "asymmetry": 0.83, "isotope": "17O", "quadrupole_coupling_size_MHz": 2.68, "highest_NQR_line_MHz": 0.73}, "Br": {"Vzz_1e21_V_per_m2": -3.93, "asymmetry": 0.0, "Vzz_axis": "along c", "isotope": "79Br", "quadrupole_coupling_size_MHz": 29.4, "highest_NQR_line_MHz": 14.7}}}, "structure": {"cell": {"a": 4.176, "c": 12.914}, "sites": [["Pb", "2a", 0, 0, 0], ["Ac", "2a", 0, 0, 0.3165], ["O", "4b", 0, 0.5, 0.4106], ["Br", "2a", 0, 0, 0.6788]], "relaxed_in": "r²SCAN+rVV10", "starting_structure": "a calculated one from the Alexandria database"}, "ground_state": {"method": "r²SCAN+rVV10", "program": "dft", "energy_above_hull_meV_per_atom": 23, "magnetic_order": "none"}, "notes_on_the_results": {"notes": ["By Löwdin's projections, Br's p orbital along the axis of Vzz holds 1.81 electrons, and the two across it 1.78 each on average. These counts move charge from anions to cations, so they compare only between sites with like neighbours, and to about 0.03 electron. In our tests an imbalance of under 0.2 electron followed the gradient poorly.", "Where the asymmetry is near 1, Vzz's sign and axis say little."]}, "run_times": {"this_property": ["r²SCAN+rVV10 single point with electric field gradients (5 atoms, 400 k-points): 22 s on 4 vCPUs (Intel Xeon).", "r²SCAN+rVV10 single point (5 atoms, 400 k-points): 24 s on 4 vCPUs (Intel Xeon).", "Together these used 3.1 vCPU-minutes."]}}